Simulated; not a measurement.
{"formula": "SrCuAs", "space_group": "P6_3/mmc", "property": "lattice thermal conductivity", "of": {"temperature_K": 300}, "method": {"name": "the phonons' Boltzmann equation with three-phonon, four-phonon and isotope scattering, and wave-like tunnelling between branches, on forces from r²SCAN", "program": "The DFT code, phono3py 4.13 and FourPhonon 1.3, with our own scripts for the force constants", "known_error": "In our test of r²SCAN near 300 K on 44 crystals that are bonded in three dimensions, it lay typically 13% above single crystals' measured values and 50% above polycrystals', and one in ten was off by a factor of 2."}, "notes": ["The crystal is taken as perfectly ordered, and any mixing of its elements on one kind of site, as in a solid solution, would usually lower the conductivity, and greatly if their masses differ widely.", "The conductivity is a mean over directions, for the perfect lattice as it is at 0 K, whether or not that survives to this temperature.", "The force constants were fitted to the forces in 92 randomly displaced supercells, without the long-range forces of Born charges, for which the crystal's gap in r²SCAN is too narrow.", "The strongest bonds set the cubic forces' share, which says little of a loosely held atom.", "The carriers' medians are weighted by the heat that each mode carries, and that of the free path needn't be the product of the other two. These medians follow whichever modes still carry the heat, so more scattering can raise them.", "Branches are counted from the lowest at each wavevector.", "The phonons' mesh has 2,023 wavevectors, and a listed mode's share of the heat is that of all its equivalent wavevectors together. The modes nearest Γ also stand for the longer waves that the mesh misses, so their shares, and those of the lowest frequencies, depend on the mesh.", "Tunnelling between branches is in the conductivity, and is left out of the shares of the heat and of the medians.", "The grains' walls are taken to scatter every phonon. The values by axis within one grain have the bulk crystal's tunnelling.", "Wavevectors q are in the reciprocal axes of the conventional cell."], "caution": "The crystal's structure or ground state is in some doubt; see the notes after the results.", "values": {"conductivity_W_per_m_K": 5.4, "conductivity_by_axis_W_per_m_K": {"a": 6.0, "b": 6.0, "c": 4.2}, "isotopically_pure_conductivity_W_per_m_K": 5.5, "conductivity_in_100_nm_grains_W_per_m_K": 3.9, "conductivity_by_axis_within_one_100_nm_grain_W_per_m_K": {"a": 4.3, "b": 4.3, "c": 2.9}, "frequency_below_which_heat_is_carried_in_100_nm_grains_cm-1": {"50%": 76, "90%": 137}, "percent_of_heat_by_the_lowest_three_branches_in_100_nm_grains": 59, "lattice_thermal_diffusivity_mm2_per_s": 3.0, "isochoric_heat_capacity_MJ_per_m3_K": 1.79, "heat_carriers": {"median_free_path_nm": 24, "median_speed_km_per_s": 2.4, "median_lifetime_ps": 9.9, "percent_of_heat_capacity_that_carries_half_the_heat": 2.4}, "frequency_below_which_heat_is_carried_cm-1": {"50%": 67, "90%": 128}, "percent_of_heat_by_frequency_cm-1": {"0 to 20": 3, "20 to 40": 22, "40 to 60": 18, "60 to 80": 21, "80 to 100": 14, "100 to 120": 8, "120 to 140": 6, "140 to 160": 5, "over 160": 1}, "percent_of_heat_by_branch": {"1": 21, "2": 19, "3": 27, "4": 4, "5": 8, "6": 3, "7 to 18": 17}, "modes_that_carry_the_most_heat": [{"branch": 3, "at": "q = (1/17, 0, 0)", "equivalent_wavevectors": 6, "frequency_cm-1": 28, "speed_km_per_s": 5.1, "lifetime_ps": 64, "percent_of_heat": 4.9}, {"branch": 1, "at": "q = (1/17, 0, 1/7)", "equivalent_wavevectors": 12, "frequency_cm-1": 21, "speed_km_per_s": 2.6, "lifetime_ps": 87, "percent_of_heat": 3.2}, {"branch": 3, "at": "q = (1/17, 0, 1/7)", "equivalent_wavevectors": 12, "frequency_cm-1": 35, "speed_km_per_s": 4.6, "lifetime_ps": 27, "percent_of_heat": 3.0}, {"branch": 2, "at": "q = (1/17, 0, 0)", "equivalent_wavevectors": 6, "frequency_cm-1": 17, "speed_km_per_s": 3.0, "lifetime_ps": 82, "percent_of_heat": 2.2}, {"branch": 3, "at": "q = (0, 0, 1/7)", "equivalent_wavevectors": 2, "frequency_cm-1": 22, "speed_km_per_s": 4.0, "lifetime_ps": 100, "percent_of_heat": 1.9}, {"branch": 3, "at": "q = (2/17, 1/17, 1/7)", "equivalent_wavevectors": 24, "frequency_cm-1": 72, "speed_km_per_s": 4.3, "lifetime_ps": 12, "percent_of_heat": 1.8}, {"branch": 3, "at": "q = (1/17, 1/17, 1/7)", "equivalent_wavevectors": 12, "frequency_cm-1": 51, "speed_km_per_s": 4.6, "lifetime_ps": 16, "percent_of_heat": 1.5}, {"branch": 2, "at": "q = (1/17, 0, 1/7)", "equivalent_wavevectors": 12, "frequency_cm-1": 22, "speed_km_per_s": 2.8, "lifetime_ps": 32, "percent_of_heat": 1.4}], "heat_capacity_weighted_anharmonic_linewidth_percent_of_frequency": 1.4, "cubic_forces_at_classical_thermal_displacements_percent_of_harmonic": 20, "four_phonon_percent_of_heat_carrying_phonons_scattering": 7, "tunnelling_percent_of_conductivity": 2}, "structure": {"cell": {"a": 4.248, "c": 8.566}, "sites": [["Sr", "2a", 0, 0, 0], ["Cu", "2c", "1/3", "2/3", 0.25], ["As", "2d", "1/3", "2/3", 0.75]], "relaxed_in": "r²SCAN", "starting_structure": "a calculated one from the Materials Project"}, "ground_state": {"method": "r²SCAN", "program": "dft", "energy_above_hull_meV_per_atom": 0, "magnetic_order": "none"}, "notes_on_the_results": {"notes": ["The conductivity would be 9% higher without four-phonon scattering, and 1% lower in the relaxation-time approximation.", "Our own correction for the longest sound waves, which phono3py's mesh samples poorly, gives 8% of the conductivity.", "By the fitted force constants, the lowest optical mode at Γ is 80 cm⁻¹, moving the atoms mostly perpendicular to c, with 53% of its kinetic energy on Cu and 47% on As; and the lowest mode of the waves that double the cell, at A, is 49 cm⁻¹, moving the atoms mostly perpendicular to c, with 35% of its kinetic energy on Sr, 33% on As and 32% on Cu.", "A separate calculation of its harmonic spectrum, by frozen waves, found no imaginary mode at its own wavevectors.", "The remaining notes are on the crystal's structure and ground state.", "In r²SCAN, a gap as narrow as this crystal's is often half the real one, or less."]}, "run_times": {"this_property": ["Drawing of randomly displaced supercells: 1 s on 4 vCPUs (AMD EPYC).", "r²SCAN single point, 96 runs: from 12 s (18 atoms, 48 k-points) to 50 s (30 atoms, 64 k-points) on 16 vCPUs (AMD EPYC), summing to 41 min.", "phono3py and FourPhonon, phonon Boltzmann transport with three-phonon scattering and randomly sampled four-phonon processes, after a fit of force constants to given forces (6 atoms, 2,023 three-phonon q-points): 2.0 min on 16 vCPUs (AMD EPYC).", "Together these used 12 vCPU-hours."]}}